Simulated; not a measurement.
{"formula": "Zr2CoNi3Si4", "space_group": "P-4m2", "property": "altermagnetism and spin splitting", "method": {"name": "r²SCAN", "program": "dft", "known_error": "Its classing of a given order agreed with a second analysis for all 137 antiferromagnets in our tests, so it is as sure as the calculated order and structure."}, "notes": ["In the calculated order, spins are opposed in all of the Co–Co pairs at 3.81 Å and in none at 5.39 Å. The real crystal's pattern can be another.", "The remaining notes are on the crystal's structure and ground state.", "r²SCAN puts the magnetic metals Cr, Fe and Co too low in energy beside many of their compounds, so one that has been made can seem unstable, most of all where that element is among its competing phases.", "r²SCAN can give a metal moments that are too large, or that the real one lacks, and can choose the wrong order."], "structure": {"cell": {"a": 3.812, "c": 9.282}, "sites": [["Zr", "2g", 0, 0.5, 0.2499], ["Co", "1a", 0, 0, 0], ["Ni", "1b", 0.5, 0.5, 0], ["Ni", "2g", 0, 0.5, 0.6269], ["Si", "1c", 0.5, 0.5, 0.5], ["Si", "1d", 0, 0, 0.5], ["Si", "2g", 0, 0.5, 0.8666]], "relaxed_in": "r²SCAN", "starting_structure": "a calculated one from the Alexandria database"}, "values": {"is_altermagnet": false, "largest_spin_moment_within_a_sphere_μB": 1.05}, "ground_state": {"method": "r²SCAN", "program": "dft", "energy_above_hull_meV_per_atom": 6, "magnetic_order": "antiferromagnetic"}, "notes_on_the_results": {"notes": ["It isn't an altermagnet, since a translation takes one spin's atoms to the other's, which makes the two spins' bands the same at every k-point. None of the orders that were searched is one."]}}